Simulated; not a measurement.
{"formula": "MgCdSn2P4", "space_group": "I-4", "property": "Seebeck coefficient against doping and temperature", "of": {"carriers": "electrons"}, "method": {"name": "Boltzmann equation at a constant relaxation time, on HSE06's bands with spin–orbit coupling, as our own script fitted them to its levels and r²SCAN's", "program": "The DFT code and BoltzTraP2 26.3.1"}, "notes": ["BoltzTraP2 interpolated the bands from 279 k-points that symmetry leaves distinct, and misses further points near the edges by about 3 meV.", "Each mass is that of one parabolic band with as many electrons and the same conductivity or Seebeck coefficient.", "The values without an axis are for grains of all orientations side by side.", "While one sign of carrier conducts, the coefficient depends on how the relaxation time changes with energy, and not on its length. The second set of values has scattering in proportion to the density of states, which in doped crystals missed measurements by more, nearly always falling short, and sometimes had the wrong sign.", "Doping only moves the Fermi level in the static crystal's bands, which is crude at 10²¹ per cm³. Phonon drag and polarons are left out, and whether the crystal can be so doped or so heated isn't calculated.", "The remaining notes are on the crystal's structure and ground state.", "The gap in r²SCAN+rVV10 is typically 20 to 30% too narrow, by our tests."], "caution": "Some of these results are doubtful; see the notes after them.", "values": {"net_doping_per_cm3": [1e+18, 1e+19, 1e+20, 1e+21], "seebeck_coefficient_microvolt_per_K": {"300 K": [-237, -85, -29, null], "600 K": [-329, -152, -78, null], "900 K": [-402, -220, -138, null]}, "seebeck_coefficient_with_scattering_by_density_of_states_microvolt_per_K": {"300 K": [-186, -47, 12, null], "600 K": [-269, -96, 12, null], "900 K": [-324, -139, -5, null]}, "seebeck_coefficient_by_axis_microvolt_per_K": {"a": {"300 K": [-237, -85, -30, null], "600 K": [-330, -153, -80, null], "900 K": [-404, -223, -142, null]}, "c": {"300 K": [-237, -83, -25, null], "600 K": [-327, -149, -73, null], "900 K": [-396, -213, -129, null]}}, "conductivity_over_relaxation_time_1e18_per_ohm_m_s": {"300 K": [0.2, 1.8, 11, null], "600 K": [0.18, 1.7, 11, null], "900 K": [0.15, 1.4, 9.6, null]}, "conductivity_over_relaxation_time_by_axis_1e18_per_ohm_m_s": {"a": {"300 K": [0.2, 1.8, 12, null], "600 K": [0.18, 1.7, 11, null], "900 K": [0.16, 1.5, 10, null]}, "c": {"300 K": [0.19, 1.7, 9.3, null], "600 K": [0.17, 1.5, 9.0, null], "900 K": [0.14, 1.3, 8.1, null]}}, "undoped_seebeck_coefficient_microvolt_per_K": {"900 K": -535}, "undoped_seebeck_coefficient_with_scattering_by_density_of_states_microvolt_per_K": {"900 K": -941}, "undoped_seebeck_coefficient_by_axis_microvolt_per_K": {"a": {"900 K": -557}, "c": {"900 K": -489}}, "undoped_conductivity_over_relaxation_time_1e18_per_ohm_m_s": {"900 K": 0.00012}, "undoped_conductivity_over_relaxation_time_by_axis_1e18_per_ohm_m_s": {"a": {"900 K": 0.00012}, "c": {"900 K": 0.00011}}, "undoped_carriers_of_each_sign_per_cm3": {"900 K": 590000000000000.0}, "fermi_level_above_the_conduction_band_bottom_eV": {"300 K": [0.0, 0.11, 0.42, null], "600 K": [-0.06, 0.09, 0.39, null], "900 K": [-0.16, 0.04, 0.33, null]}, "conductivity_mass_in_electron_masses": {"300 K": [0.14, 0.16, 0.25, null], "600 K": [0.16, 0.17, 0.26, null], "900 K": [0.18, 0.2, 0.29, null]}, "seebeck_mass_in_electron_masses": {"300 K": [0.13, 0.14, 0.21, null], "600 K": [0.14, 0.14, 0.29, null], "900 K": [0.16, 0.18, 0.39, null]}, "highest_power_factor_over_relaxation_time_1e10_W_per_m_K2_s": {"300 K": 2.4, "600 K": 20, "900 K": 53}, "doping_at_that_power_factor_per_cm3": {"300 K": 2e+20, "600 K": 2e+20, "900 K": 4e+20}, "seebeck_coefficient_at_that_power_factor_microvolt_per_K": {"300 K": -40, "600 K": -103, "900 K": -148}, "with_a_coefficient_of_at_least_100_microvolt_per_K": {"highest_power_factor_over_relaxation_time_1e10_W_per_m_K2_s": {"300 K": 1.4}, "doping_at_that_power_factor_per_cm3": {"300 K": 4e+18}, "seebeck_coefficient_at_that_power_factor_microvolt_per_K": {"300 K": -138}}, "gap_of_these_bands_eV": 1.71}, "structure": {"cell": {"a": 5.898, "c": 11.496}, "sites": [["Mg", "2a", 0, 0, 0], ["Cd", "2c", 0, 0.5, 0.25], ["Sn", "2b", 0, 0, 0.5], ["Sn", "2d", 0, 0.5, 0.75], ["P", "8g", 0.2447, 0.2529, 0.6236]], "relaxed_in": "r²SCAN+rVV10", "starting_structure": "a calculated one from the Open Quantum Materials Database"}, "ground_state": {"method": "r²SCAN+rVV10", "program": "dft", "energy_above_hull_meV_per_atom": 0, "magnetic_order": "none"}, "notes_on_the_results": {"notes": ["The bands are r²SCAN's, corrected by a fit to HSE06's own levels at 45 k-points. Near the edges the fit misses a point that is left out of it by about 2 meV, on average.", "The bands have a gap of 1.71 eV, against a gap of 1.36 eV in r²SCAN with spin–orbit coupling.", "Within 0.3 eV of their bottom, the conduction bands have minima at Γ (one valley).", "The undoped values hang on the gap, and the coefficient above all on the assumption that electrons and holes have the same relaxation time. At 900 K they hold only for a perfect crystal, since a real one's defects can outnumber so few carriers. At 900 K the coefficient can be tens of μV/K off, since the sums count no state over 18 kT from the Fermi level. At 300 and 600 K the gap is too wide for the sums to give them.", "A null Seebeck coefficient at one doping is where the Fermi level would lie over 0.5 eV beyond the gap, which wasn't calculated.", "The highest power factor is sought among the dopings of 10¹⁷ to 10²¹ per cm³ that give the coefficient the carriers' own sign, and leave the Fermi level within 0.5 eV of the gap. At 300, 600 and 900 K it is still rising at one of those limits. At 300 K its coefficient is under 100 μV/K in size, so the carriers' own conduction of heat would leave a poor thermoelectric."], "on_the_method": {"known_error": "In our only tests with gaps over 1 eV in r²SCAN, on three oxides and TiCoSb, whose gaps reach 2.2 eV, it fell short of all 14 measured coefficients, typically by a third."}}, "run_times": {"this_property": ["r²SCAN single point, 2 runs (8 atoms): 5 s (4×4×4 k-mesh) and 18 s (200 k-points) on 4 vCPUs.", "r²SCAN single point with band energies (8 atoms, 4×4×4 k-mesh, bands at 62 k-points): 6 s on 16 vCPUs (AMD EPYC).", "r²SCAN single point with band energies (8 atoms, 4×4×4 k-mesh, bands at 3 k-points): 5 s on 4 vCPUs (Intel Xeon 6975P-C).", "r²SCAN+SOC single point with band energies, 4 runs (8 atoms, 4×4×4 k-mesh): from 12 s (bands at 18 k-points) to 30 s (bands at 147 k-points) on 16 vCPUs (AMD EPYC), summing to 90 s.", "r²SCAN+SOC single point with band energies, 3 runs (8 atoms, 4×4×4 k-mesh): from 19 s to 26 s (both of those: bands at 6 k-points) on 4 vCPUs (AMD EPYC), summing to 64 s.", "Gaussian-process model of a hybrid's correction to the bands, 3 runs: 1 s each on 4 vCPUs (AMD EPYC), summing to 3 s.", "HSE06+SOC single point with band energies, 2 runs (8 atoms, 3×3×3 k-mesh, light settings): 2.0 min (bands at 17 k-points) and 2.9 min (bands at 22 k-points) on 16 vCPUs (AMD EPYC).", "BoltzTraP2, band interpolation and Boltzmann transport (8 atoms, 16 bands, 279 irreducible k-points): 14 s on 4 vCPUs (AMD EPYC).", "BoltzTraP2, band interpolation and search for valleys (8 atoms, 16 bands, 279 irreducible k-points): 10 s on 4 vCPUs (AMD EPYC).", "Together these used 1.9 vCPU-hours."]}}